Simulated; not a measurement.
{"formula": "Ag4Zn3In", "space_group": "Immm", "property": "optical response and colour of a metal", "method": {"name": "r²SCAN", "program": "dft", "known_error": "In our tests on 21 metals, its reflectance near 633 nm missed the measured one by 4 percentage points in the median, but by 19 to 28 in copper, TiN and AuAl₂, and in an earlier test by 38 in VN."}, "notes": ["The spectrum is that of independent particles, without local fields or spin–orbit coupling. The free electrons' damping isn't calculated, but taken as 0.1 eV. The transitions between bands are smeared by 0.1 eV, and their lifetimes, which would smooth peaks and dips, are left out.", "A reflectance is a flat surface's at normal incidence, and the colour is that of its mirror reflection in daylight. They and ε are means over polarisations. The film is free-standing and has that mean ε, and the sunlight is AM1.5G. The sphere is far smaller than the wavelength, and a value for a range is a mean over photon energy. The dip is the lowest clear local minimum from 390 to 750 nm, and its place is only rough.", "r²SCAN puts the filled d bands of Ag too high, so any transitions from them begin too low, in a true metal by some tenths of an eV.", "The lowest plasmon is taken as the first energy at which ε₁ rises through zero with an ε₂ under 2, or under 5 if that zero is sharp. The strongest peak of energy loss can lie far higher. Over 8 eV ε₁ often grazes zero, so the plasmon can be many eV wide, and another zero could have counted. Its energy hasn't been tested against measurement."], "structure": {"cell": {"a": 3.223, "b": 4.59, "c": 18.196}, "sites": [["Ag", "4i", 0, 0, 0.1184], ["Ag", "4i", 0, 0, 0.3568], ["Zn", "2b", 0, 0.5, 0.5], ["Zn", "4j", 0.5, 0, 0.2388], ["In", "2d", 0.5, 0, 0.5]], "relaxed_in": "r²SCAN", "starting_structure": "a calculated one from the Alexandria database"}, "values": {"unscreened_plasma_energy_of_free_electrons_eV": 7.36, "least_unscreened_plasma_energy_over_polarisations_eV": 6.45, "polarisation_of_plasmon_and_onset": "along b", "lowest_plasmon_eV": 9.49, "interband_onset_eV": null, "reflectance_percent": {"450 nm": 77, "550 nm": 76, "633 nm": 74, "650 nm": 73}, "permittivity_at_633_nm": {"ε1": -19, "ε2": 24}, "dip_in_reflectance": {"wavelength_nm": 690, "reflectance_percent": 73}, "interband_ε2": {"0.5 eV": 78, "0.75 eV": 65, "1 eV": 26, "1.25 eV": 24, "1.5 eV": 25, "2 eV": 23, "3 eV": 7.4, "5 eV": 2.9}, "plasmonic_quality_−ε1/ε2_at_633_nm": 0.78, "colour_CIELAB": {"L*": 90, "a*": -1, "b*": -1, "C*": 1}, "sunlight_absorbed_by_an_opaque_piece_percent": 21, "daylight_through_a_10_nm_film_percent": 17, "width_of_hyperbolic_range_eV": 0.0, "absorption_of_a_small_sphere_in_water_um2_per_um3": {"400 to 700 nm": 10, "700 to 1350 nm": 2.9}, "mean_interband_ε2_from_800_to_2500_nm": 41}, "ground_state": {"method": "r²SCAN", "program": "dft", "energy_above_hull_meV_per_atom": 65, "magnetic_order": "none"}, "notes_on_the_results": {"notes": ["The free electrons' plasma energy is 7.36 eV (7.7 along a, 7.9 along b and 6.5 along c). The plasmon is given for light polarised along b, where the crystal conducts best. With the transitions between bands, the lowest plasmon lies at 9.49 eV, where that polarisation's ε₁ rises through zero and ε₂, with the free electrons' part, is 1.6.", "For light polarised along b, the ε₂ of the transitions between bands is already over 1 at 0.3 eV, the lowest energy that is looked at, so no onset is given. A clear window, in which it stays under 1 just above the plasmon, is looked for only where the plasmon lies under 5 eV.", "At 633 nm, depending on the polarisation, it reflects 74% along a, 78% along b and 69% along c, a contrast of 9 points.", "Between 0.5 and 5 eV, a small sphere of it in water absorbs with its most prominent peak at 4.75 eV, where its cross-section for each volume is 183 μm² per μm³ and ε is −3.3 + 2.5i. The sphere's plasmon needs ε₁ near −3.5 and a small ε₂.", "The remaining notes are on the crystal's structure and ground state.", "The crystal's relaxation began in space group C2/m with 8 atoms in the primitive cell, and ended within 0.03 Å of the higher symmetry of space group Immm."]}, "run_times": {"this_property": ["r²SCAN single point with independent-particle optics (8 atoms, 480 k-points, 240-point k-mesh for the optics, 106 bands, k·p interpolation between the k-points): 2.5 min on 4 vCPUs (Intel Xeon)."]}}